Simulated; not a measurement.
{"material": "amorphous Ta₀.₈Mg₀.₂O₁.₃₄N₀.₅₇ on GaN", "family": "amorphous insulators on GaN and silicon carbide", "design": {"channel": "GaN", "host": "Ta", "guest": "Mg", "share": 0.2, "nitrogen": 0.3}, "what": "one cell of amorphous Ta₀.₈Mg₀.₂O₁.₃₄N₀.₅₇", "formula": "Mg7Ta28N20O47", "method": "Quenched from the melt with the learned potential PET-MAD, which also gave the vibrations, and relaxed with its cell in r²SCAN (our DFT code). The gap with vibrations is from one snapshot, so its difference from the gap at rest is noisy. A gap is at Γ. It passes over one filled level for every 20 anions, and up to as many empty ones that are spread over fewer than ten atoms. The optical permittivity is from r²SCAN in VASP.", "check_against_measurements": {"summary": "Barriers for holes were compared with 18 photoemission values from three groups, mostly of simple oxides on GaN. A change of insulator within one group's values was 0.63 eV off, against 1.03 eV for predicting no change, but among the metal oxides alone it was hardly better than predicting no change. Barriers for electrons failed the same check (1.6 eV off, no better than no change), and oxynitrides, the interface's own dipole and the other properties are unchecked.", "properties": {"barrier for holes": {"bar": "missed, with an error in a change of 0.63 eV, where 0.5 was allowed and predicting no change gives 1.03", "least_change_taken_as_resolved": "0.65 eV"}}, "failed": {"barrier for electrons": "an error in a change of 1.63 eV, against a bar of 0.50 and 1.60 for predicting no change"}}, "known_limit": "Against 12 measured cases on GaN and SiC, ten of this method's conduction edges were within about 0.8 eV, as often high as low. MgO's was about 3 eV too low, and that of an oxide of Al and Ti 1.5 eV too high. So a change in the barrier for electrons between insulators was no better than predicting none.", "caveats": ["By our own rule, a cell is partly crystallised if its cations' strongest Bragg peak is over half a perfect crystal's. Glassy ones have 0.15 to 0.4 of it, and some lie between.", "The hybrid's gaps of these glasses can miss those of real films by about 2 eV either way. Silica's is 9.9 eV against a measured 8.9 (Afanas'ev and Stesmans, 2000), and MgO's barriers on GaN are 2.3 eV for holes and 0.1 for electrons, against a measured 1.2 and 2.8 (Supardan and colleagues, 2019)."], "quench_ps": 13.8, "partly_crystallised": false, "density_g_cm3": 6.951, "optical_permittivity_zz": 4.456, "gap_ev": {"r2scan": 3.035, "hse06": 3.854, "dielectric_dependent_pbe0": 4.402, "dielectric_dependent_pbe0_with_vibrations": 4.027}, "cations": {"Mg": {"anions_around": 4.714, "median_bond_angstrom": 2.039}, "Ta": {"anions_around": 5.429, "median_bond_angstrom": 1.972}}, "largest_force_left_ev_angstrom": 0.024, "structure_from_learned_potential": {"lattice_angstrom": [[11.436, 0.0, 0.0], [0.0, 11.436, 0.0], [0.0, 0.0, 11.436]], "sites_fractional": [["Mg", 0.0984, 0.3515, 0.2852], ["Ta", 0.0746, 0.8499, 0.7701], ["O", 0.1078, 0.546, 0.0794], ["O", 0.3476, 0.4157, 0.8969], ["Ta", 0.9651, 0.4049, 0.5314], ["N", 0.7768, 0.0602, 0.5582], ["O", 0.6481, 0.172, 0.7692], ["Ta", 0.9252, 0.152, 0.2017], ["O", 0.7516, 0.7397, 0.3365], ["O", 0.4197, 0.0962, 0.866], ["Mg", 0.8802, 0.0122, 0.9224], ["N", 0.707, 0.4717, 0.3214], ["O", 0.3524, 0.2985, 0.547], ["Ta", 0.4116, 0.6442, 0.5783], ["Ta", 0.1635, 0.6074, 0.6707], ["Ta", 0.7613, 0.5877, 0.1938], ["Ta", 0.5823, 0.7819, 0.3109], ["O", 0.3745, 0.5008, 0.2795], ["O", 0.5578, 0.0518, 0.0475], ["N", 0.9151, 0.0047, 0.2856], ["Ta", 0.5204, 0.6647, 0.0601], ["O", 0.9776, 0.3403, 0.1484], ["O", 0.0008, 0.7309, 0.6491], ["O", 0.2244, 0.3798, 0.162], ["N", 0.5088, 0.6449, 0.7101], ["O", 0.7636, 0.7961, 0.5716], ["O", 0.7694, 0.2153, 0.2376], ["N", 0.2177, 0.6654, 0.5226], ["Mg", 0.0391, 0.6995, 0.1027], ["O", 0.166, 0.7205, 0.8045], ["Ta", 0.1553, 0.7282, 0.3731], ["Ta", 0.9664, 0.4472, 0.0245], ["N", 0.1129, 0.3443, 0.4708], ["Ta", 0.2032, 0.236, 0.5573], ["Ta", 0.5114, 0.0818, 0.7278], ["O", 0.1433, 0.557, 0.3206], ["O", 0.3107, 0.9376, 0.0327], ["O", 0.146, 0.9673, 0.1837], ["N", 0.249, 0.8819, 0.3821], ["Ta", 0.4554, 0.5023, 0.7988], ["Ta", 0.0321, 0.3373, 0.7763], ["O", 0.3641, 0.6124, 0.0753], ["N", 0.9045, 0.3048, 0.6561], ["O", 0.5193, 0.1534, 0.5791], ["Ta", 0.2664, 0.3243, 0.011], ["O", 0.7465, 0.9149, 0.9604], ["N", 0.4875, 0.4954, 0.5134], ["N", 0.9021, 0.5589, 0.5009], ["O", 0.9355, 0.8405, 0.0953], ["O", 0.9374, 0.6239, 0.9673], ["Ta", 0.2754, 0.9354, 0.547], ["O", 0.8852, 0.1046, 0.7858], ["Ta", 0.3918, 0.1018, 0.0507], ["Ta", 0.9024, 0.7175, 0.5159], ["O", 0.1982, 0.0893, 0.4769], ["N", 0.4861, 0.8268, 0.1776], ["Ta", 0.5191, 0.3265, 0.5528], ["O", 0.4176, 0.2639, 0.0702], ["N", 0.1503, 0.2263, 0.7176], ["Ta", 0.7257, 0.3158, 0.3647], ["O", 0.709, 0.9073, 0.2089], ["O", 0.1326, 0.9738, 0.8593], ["N", 0.9944, 0.7885, 0.386], ["O", 0.1125, 0.3734, 0.9331], ["O", 0.6905, 0.2994, 0.5352], ["O", 0.9047, 0.3711, 0.8934], ["O", 0.5297, 0.8037, 0.9529], ["Mg", 0.5883, 0.7768, 0.7898], ["Ta", 0.791, 0.1748, 0.6785], ["Ta", 0.8721, 0.8488, 0.2477], ["O", 0.8056, 0.4758, 0.0865], ["O", 0.5248, 0.3791, 0.7158], ["N", 0.2345, 0.1635, 0.9878], ["O", 0.8862, 0.3251, 0.4049], ["O", 0.5417, 0.3249, 0.3721], ["N", 0.5767, 0.6147, 0.2177], ["N", 0.3141, 0.5457, 0.6983], ["O", 0.3841, 0.8192, 0.5848], ["O", 0.9578, 0.0953, 0.0505], ["N", 0.0623, 0.4722, 0.6845], ["Ta", 0.2432, 0.5592, 0.1839], ["Mg", 0.2466, 0.1002, 0.8102], ["Mg", 0.1034, 0.0244, 0.3415], ["Ta", 0.8229, 0.7425, 0.9436], ["N", 0.7084, 0.7085, 0.07], ["O", 0.3712, 0.0542, 0.21], ["O", 0.5415, 0.5554, 0.9355], ["O", 0.3399, 0.0451, 0.6608], ["N", 0.2118, 0.7341, 0.2034], ["O", 0.7389, 0.7042, 0.8186], ["Ta", 0.2952, 0.8979, 0.1937], ["Mg", 0.1244, 0.0301, 0.0272], ["N", 0.5835, 0.9342, 0.7023], ["O", 0.5826, 0.91, 0.4223], ["Ta", 0.6747, 0.9336, 0.5594], ["O", 0.911, 0.6533, 0.2139], ["Ta", 0.5225, 0.5005, 0.3469], ["Ta", 0.6182, 0.9047, 0.0656], ["O", 0.4907, 0.6871, 0.4141], ["O", 0.1343, 0.9125, 0.6252], ["O", 0.9329, 0.855, 0.8528], ["O", 0.0659, 0.1823, 0.2778]]}, "structure_after_r2scan": {"lattice_angstrom": [[11.455, 0.011, 0.052], [0.011, 11.453, 0.007], [0.052, 0.007, 11.414]], "sites_fractional": [["Mg", 0.0973, 0.3462, 0.2853], ["Ta", 0.0771, 0.8504, 0.7722], ["O", 0.1054, 0.5454, 0.082], ["O", 0.3513, 0.406, 0.8926], ["Ta", 0.9686, 0.409, 0.5337], ["N", 0.7804, 0.0635, 0.5568], ["O", 0.6474, 0.1742, 0.7685], ["Ta", 0.9237, 0.1484, 0.2044], ["O", 0.747, 0.7377, 0.3321], ["O", 0.4217, 0.0969, 0.8661], ["Mg", 0.8776, 0.0142, 0.9211], ["N", 0.7047, 0.475, 0.3232], ["O", 0.3512, 0.2978, 0.5565], ["Ta", 0.4083, 0.6439, 0.5795], ["Ta", 0.164, 0.6061, 0.6752], ["Ta", 0.7599, 0.5917, 0.1984], ["Ta", 0.5794, 0.7826, 0.3119], ["O", 0.3742, 0.4973, 0.2776], ["O", 0.5581, 0.0507, 0.047], ["N", 0.9169, 0.0003, 0.2853], ["Ta", 0.52, 0.6635, 0.0586], ["O", 0.9782, 0.3383, 0.1478], ["O", 0.0019, 0.7309, 0.653], ["O", 0.2221, 0.3795, 0.1613], ["N", 0.5086, 0.6433, 0.7084], ["O", 0.7634, 0.8003, 0.5676], ["O", 0.77, 0.2135, 0.2439], ["N", 0.2174, 0.666, 0.527], ["Mg", 0.0382, 0.7008, 0.0982], ["O", 0.1666, 0.7207, 0.8085], ["Ta", 0.1546, 0.7278, 0.3742], ["Ta", 0.9659, 0.4462, 0.026], ["N", 0.114, 0.3433, 0.47], ["Ta", 0.2018, 0.2346, 0.5589], ["Ta", 0.5119, 0.0819, 0.7265], ["O", 0.146, 0.5574, 0.3241], ["O", 0.3131, 0.9377, 0.0315], ["O", 0.1458, 0.9664, 0.1827], ["N", 0.249, 0.8803, 0.3817], ["Ta", 0.457, 0.5004, 0.7973], ["Ta", 0.0293, 0.3339, 0.7771], ["O", 0.3628, 0.6121, 0.0754], ["N", 0.902, 0.3103, 0.6559], ["O", 0.5217, 0.1524, 0.576], ["Ta", 0.2654, 0.3235, 0.0094], ["O", 0.745, 0.9128, 0.955], ["N", 0.484, 0.4965, 0.5128], ["N", 0.9048, 0.5616, 0.5006], ["O", 0.9349, 0.8427, 0.0911], ["O", 0.9381, 0.6249, 0.9646], ["Ta", 0.2771, 0.9369, 0.5458], ["O", 0.8851, 0.1113, 0.786], ["Ta", 0.3931, 0.1026, 0.0529], ["Ta", 0.9048, 0.7197, 0.5209], ["O", 0.1975, 0.0889, 0.4771], ["N", 0.4867, 0.8262, 0.1764], ["Ta", 0.5169, 0.3261, 0.5521], ["O", 0.4147, 0.2635, 0.0738], ["N", 0.1474, 0.2223, 0.7192], ["Ta", 0.7278, 0.3185, 0.3678], ["O", 0.711, 0.9078, 0.2026], ["O", 0.1364, 0.9719, 0.862], ["N", 0.9954, 0.7882, 0.3896], ["O", 0.1133, 0.3742, 0.9312], ["O", 0.6909, 0.2993, 0.5371], ["O", 0.9045, 0.3667, 0.8974], ["O", 0.5302, 0.8011, 0.9511], ["Mg", 0.59, 0.7754, 0.7865], ["Ta", 0.7894, 0.1783, 0.6775], ["Ta", 0.87, 0.8466, 0.2438], ["O", 0.8098, 0.479, 0.093], ["O", 0.5304, 0.3799, 0.7134], ["N", 0.2342, 0.1629, 0.9886], ["O", 0.8872, 0.3318, 0.4064], ["O", 0.5417, 0.3273, 0.3743], ["N", 0.5766, 0.6158, 0.2164], ["N", 0.3136, 0.545, 0.7038], ["O", 0.3848, 0.8194, 0.5822], ["O", 0.9551, 0.0947, 0.0511], ["N", 0.0632, 0.47, 0.6869], ["Ta", 0.2417, 0.5574, 0.1843], ["Mg", 0.249, 0.0991, 0.8116], ["Mg", 0.1032, 0.0222, 0.3413], ["Ta", 0.8229, 0.7431, 0.9395], ["N", 0.7073, 0.7073, 0.0668], ["O", 0.3702, 0.0525, 0.2104], ["O", 0.5392, 0.5533, 0.9346], ["O", 0.3413, 0.0461, 0.6603], ["N", 0.2086, 0.734, 0.2031], ["O", 0.7422, 0.704, 0.8133], ["Ta", 0.2932, 0.8955, 0.1909], ["Mg", 0.1221, 0.0316, 0.0284], ["N", 0.5846, 0.9348, 0.6999], ["O", 0.5859, 0.913, 0.4186], ["Ta", 0.6761, 0.9384, 0.5567], ["O", 0.9105, 0.6615, 0.2139], ["Ta", 0.5202, 0.5019, 0.3461], ["Ta", 0.6175, 0.9031, 0.0629], ["O", 0.4878, 0.6866, 0.4125], ["O", 0.1376, 0.9111, 0.6265], ["O", 0.9332, 0.8581, 0.8512], ["O", 0.0647, 0.179, 0.278]]}, "run_times": ["r²SCAN and HSE06 on the channel's crystal in our DFT code (4 atoms): 11 s on 16 vCPUs (Intel Xeon).", "melt, quench and vibrations of the glass with PET-MAD, 6 runs (102 atoms): 1,471 to 2,422 s each on 4 vCPUs (AMD EPYC, Intel Xeon).", "r²SCAN relaxation of the glass in our DFT code, 6 runs (102 atoms): 153 to 672 s each on 16 vCPUs (AMD EPYC, Intel Xeon).", "levels of the glass in our DFT code, once with HSE06 and twice with dielectric-dependent PBE0, 6 runs (102 atoms): 241 to 508 s each on 16 vCPUs (AMD EPYC, Intel Xeon).", "melt and quench of the insulator on the channel with PET-MAD, 10 runs (286 atoms): 893 to 1,789 s each on 16 vCPUs (AMD EPYC, Intel Xeon).", "r²SCAN relaxation of the stack in our DFT code, 10 runs (376 atoms): 402 to 567 s each on 16 vCPUs (AMD EPYC, Intel Xeon)."]}